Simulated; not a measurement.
{"formula": "Nb3InSn", "space_group": "P2_1/m", "property": "optical response and colour of a metal", "method": {"name": "r²SCAN", "program": "dft", "known_error": "In our tests on 21 metals, its reflectance near 633 nm missed the measured one by 4 percentage points in the median, but by 19 to 28 in copper, TiN and AuAl₂, and in an earlier test by 38 in VN."}, "notes": ["The spectrum is that of independent particles, without local fields or spin–orbit coupling. The free electrons' damping isn't calculated, but taken as 0.1 eV. The transitions between bands are smeared by 0.1 eV, and their lifetimes, which would smooth peaks and dips, are left out.", "A reflectance is a flat surface's at normal incidence, and the colour is that of its mirror reflection in daylight. They and ε are means over polarisations. The film is free-standing and has that mean ε, and the sunlight is AM1.5G. The sphere is far smaller than the wavelength, and a value for a range is a mean over photon energy. The dip is the lowest clear local minimum from 390 to 750 nm, and its place is only rough.", "The lowest plasmon is taken as the first energy at which ε₁ rises through zero with an ε₂ under 2, or under 5 if that zero is sharp. The strongest peak of energy loss can lie far higher. Over 8 eV ε₁ often grazes zero, so the plasmon can be many eV wide, and another zero could have counted. Its energy hasn't been tested against measurement."], "values": {"unscreened_plasma_energy_of_free_electrons_eV": 3.79, "least_unscreened_plasma_energy_over_polarisations_eV": 3.59, "polarisation_of_plasmon_and_onset": "in the direction in which the crystal conducts best", "lowest_plasmon_eV": 17.74, "interband_onset_eV": null, "reflectance_percent": {"450 nm": 50, "550 nm": 53, "633 nm": 52, "650 nm": 52}, "permittivity_at_633_nm": {"ε1": 7.0, "ε2": 22}, "dip_in_reflectance": {"wavelength_nm": 450, "reflectance_percent": 50}, "interband_ε2": {"0.5 eV": 35, "0.75 eV": 36, "1 eV": 37, "1.25 eV": 33, "1.5 eV": 29, "2 eV": 22, "3 eV": 20, "5 eV": 12}, "colour_CIELAB": {"L*": 77, "a*": 0, "b*": 2, "C*": 2}, "sunlight_absorbed_by_an_opaque_piece_percent": 44, "daylight_through_a_10_nm_film_percent": 20, "width_of_hyperbolic_range_eV": 0.0, "absorption_of_a_small_sphere_in_water_um2_per_um3": {"400 to 700 nm": 11, "700 to 1350 nm": 4.6}, "mean_interband_ε2_from_800_to_2500_nm": 34}, "structure": {"cell": {"a": 7.164, "b": 3.651, "c": 7.419, "beta": 93.9}, "sites": [["Nb", "2e", 0.0298, 0.25, 0.1503], ["Nb", "2e", 0.254, 0.25, 0.7538], ["Nb", "2e", 0.4673, 0.25, 0.3499], ["In", "2e", 0.8431, 0.25, 0.5504], ["Sn", "2e", 0.6674, 0.25, 0.9396]], "relaxed_in": "r²SCAN", "starting_structure": "a calculated one from the Alexandria database"}, "ground_state": {"method": "r²SCAN", "program": "dft", "energy_above_hull_meV_per_atom": 70, "magnetic_order": "none"}, "notes_on_the_results": {"notes": ["The free electrons' plasma energy is 3.79 eV (4.1 at 26° from a, 3.6 along b and 3.6 at 22° from c). The plasmon is given for light polarised in the direction in which the crystal conducts best. That polarisation's ε₁ first rises through zero at 0.76 eV, but with an ε₂ of 35 that is too damped to count as a plasmon. The lowest zero that is sharp, or has little loss, is the plasmon at 17.74 eV.", "For light polarised in the direction in which the crystal conducts best, the ε₂ of the transitions between bands is already over 1 at 0.3 eV, the lowest energy that is looked at, so no onset is given. A clear window, in which it stays under 1 just above the plasmon, is looked for only where the plasmon lies under 5 eV.", "At 633 nm, depending on the polarisation, the reflectance runs from 47 to 56%, a contrast of 9 points.", "The absorption of a small sphere of it in water has no strong, clear peak between 0.5 and 5 eV, but rises to 43 μm² per μm³ by 5 eV. The sphere's plasmon needs ε₁ near −3.5 and a small ε₂.", "From 3.37 eV to 4.11 eV, ε₁ is negative for one polarisation and positive for another, and that is the widest of several such stretches. But to count as hyperbolic it has to be larger in size than ε₂ in both, and no such range is 0.05 eV wide. Within that stretch it comes nearest at 3.62 eV, where ε is −2.6 + 18i along b and 2.5 + 17i at 17° from a."]}, "run_times": {"this_property": ["r²SCAN single point with independent-particle optics (10 atoms, 288 k-points, 72-point k-mesh for the optics, 155 bands, k·p interpolation between the k-points): 1.8 min on 4 vCPUs (AMD EPYC)."]}}